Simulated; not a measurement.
{"formula": "Sc2S3", "space_group": "P-1", "property": "point defect", "of": {"defect": "Cl on S's site", "site": ["S", "2i", 0.3467, 0.218, 0.3815]}, "method": {"name": "HSE06 supercell at one k-point, with the atoms held where r²SCAN left them after a search in PBEsol, and corrected for its size", "program": "VASP 6.6.1, with our DFT code for the band gap and the permittivities, and pydefect 0.10.1 for the correction"}, "notes": ["Only the nearest neighbours are listed, so longer bonds may be left out.", "A shallow level's depth isn't the hybrid's own, since the model takes its mass and permittivity from the study in r²SCAN.", "The remaining notes are on the crystal's structure and ground state.", "The gap in r²SCAN is typically 20 to 30% too narrow, by our tests."], "caution": "Some of these results are doubtful; see the notes after them.", "values": {"host_band_gap_eV": 2.23, "stable_charges": [1, 0], "transition_levels": [{"charges": "+1/0", "above_valence_band_eV": 2.19, "below_conduction_band_eV": 0.04, "kind": "shallow donor"}]}, "structure": {"cell": {"a": 6.41, "b": 6.409, "c": 12.266, "alpha": 79.98, "beta": 85.02, "gamma": 60.04}, "sites": [["Sc", "1a", 0, 0, 0], ["Sc", "1g", 0, 0.5, 0.5], ["Sc", "2i", 0.3324, 0.3327, 0], ["Sc", "2i", 0.3329, 0.8409, 0.4778], ["Sc", "2i", 0.3349, 0.7474, 0.7531], ["S", "2i", 0.0086, 0.7069, 0.8806], ["S", "2i", 0.0258, 0.1134, 0.6186], ["S", "2i", 0.3214, 0.4858, 0.6185], ["S", "2i", 0.3335, 0.0309, 0.8806], ["S", "2i", 0.343, 0.6171, 0.1213], ["S", "2i", 0.3467, 0.218, 0.3815]], "relaxed_in": "r²SCAN", "starting_structure": "a guess, made by putting other elements into another crystal's structure, and relaxing or resizing it with learned potentials"}, "ground_state": {"method": "r²SCAN", "program": "our DFT code", "energy_above_hull_meV_per_atom": 12, "magnetic_order": "none"}, "notes_on_the_results": {"notes": ["Charges from +1 to −1 were calculated, in a supercell of 60 atoms whose images lie 11.1 Å apart. There, at one mean-value k-point, away from Γ, VASP relaxed twelve defect structures with PBEsol, and then, with r²SCAN, the best at each charge that the defect held. A relaxation stops, often at its first step in the second functional, once it is predicted to gain under 4 meV more in the first or 8 meV in the second, and that gain is counted. One that runs out of steps may have up to 50 meV left. The size correction (after Kumagai and Oba) uses a static permittivity of 19 to 20 by axis. Of three sites it is on the one that is lowest at a charge of +1, by 0.10 and 0.22 eV in PBEsol. Its other charges were started only there, and on another site its levels may differ. Of the six sites that S has, only three were calculated.", "VASP then ran HSE06 on two of the defect's structures and on the perfect cell, with the atoms held. Those are the states that were stable in r²SCAN or might become so, and the hybrid hasn't tested any other charge. The valence-band top is the perfect cell's highest level, moved by r²SCAN's step from its k-point to the true top, and the gap of 2.2 eV is HSE06's by our DFT code.", "As the Fermi level rises through the gap, the defect's charge goes from +1 to 0. (+1/0) is shallow: no deeper state of its electron was found, and a hydrogen-like model with a calculated band mass of 1.1 free-electron masses binds it by roughly 0.039 eV. No negative state was found to be stable in the gap.", "Counting from the valence-band top, the study from r²SCAN's energies, in the same gap, has (+1/0) shallow, about 0.039 eV from the conduction-band bottom by a hydrogen-like model.", "At a charge of +1, it has 4 Sc at 2.65 to 2.79 Å, where S had 4 Sc at 2.54 to 2.64 Å.", "In HSE06 some of the charge is in a band at a charge of 0, so that state is left out.", "At a charge of −1 the extra electrons spread widely from each of the search's usual starting structures that settled in PBEsol, whose conduction band lies too low. So four distorted starting structures were relaxed again at a k-point where that band lies 0.07 eV higher. None gave a settled structure with those electrons localised in the gap. A DX centre isn't ruled out.", "These further numbers aren't settled. A state at a charge of 0 isn't counted, since some of the charge is in a band. If it is counted, then by HSE06's own states, at +1 and 0, (+1/0) lies 0.09 eV below the conduction-band bottom. The energy of so spread an electron depends on the cell. At its one k-point, the perfect crystal's lowest empty level lies 0.14 eV above the conduction-band bottom, and the electron gains up to 0.10 eV by exchange with itself.", "The remaining notes are on the crystal's structure and ground state.", "The crystal lies 12 meV per atom above another structure of this formula, one from the Materials Project in space group Fddd."], "on_the_method": {"known_error": "Twenty donors' levels were 0.13 eV from measured ones on average, but the eight deeper than 0.1 eV were 0.3 off and the worst 1.2."}}, "run_times": {"this_property": ["Our DFT code, r²SCAN single point (20 atoms, 24 k-points): 12 s on 4 vCPUs (AMD EPYC).", "Our DFT code, HSE06 single point with band energies (20 atoms, 30 k-points, bands at 5 k-points): 3.9 min on 32 vCPUs (AMD EPYC).", "Our DFT code, r²SCAN single point with band energies (20 atoms, 60 k-points, bands at 4 k-points): 14 s on 16 vCPUs (AMD EPYC).", "Our DFT code, r²SCAN DFPT Γ-point phonons, permittivity and Born charges with their ground state (20 atoms, 40 k-points, further k-points of its own for the field's response): 1.8 min on 16 vCPUs (AMD EPYC).", "pydefect, finite-size charge corrections, 12 runs: 2 to 3 s each on 4 vCPUs, summing to 30 s.", "Its runs, timed or not, include those on the perfect crystal, and the semilocal search for the defect's structures."]}}